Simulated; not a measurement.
{"formula": "Ir5Zn2SiB2", "space_group": "P4/mbm", "property": "Bader charges", "method": {"name": "r²SCAN, with Bader's analysis of the density", "program": "our DFT code", "known_error": "In our tests on over 100 crystals, our DFT code's and VASP's mean charges of an element differed by 0.01 e in the median, and by about 0.3 e at most, in perchlorates, where our DFT code's match a calculation with all the electrons."}, "notes": ["Sites are numbered by element in the order of the structure's list, and are given only where an element's atoms differ by 0.05 e or more.", "A Bader charge is not an oxidation state: in a salt it's usually smaller, and in an alloy it also counts how the atoms share the space.", "Our own script averages the atoms' charges, and gives any maximum of the density on a bond between two like atoms of a non-metal or metalloid to those atoms.", "Electrons between the atoms, as in an electride, count as an atom's unless the density has a maximum there.", "The values leave out spin–orbit coupling."], "structure": {"cell": {"a": 9.312, "c": 2.857}, "sites": [["Ir", "2c", 0, 0.5, 0.5], ["Ir", "8j", 0.0794, 0.2053, 0.5], ["Zn", "4g", 0.1739, 0.6739, 0], ["Si", "2a", 0, 0, 0], ["B", "4g", 0.3729, 0.8729, 0]], "relaxed_in": "r²SCAN", "starting_structure": "a calculated one from the Alexandria database"}, "values": {"mean_charges_e": {"Ir": -0.65, "Zn": 0.82, "Si": 1.2, "B": 0.19}, "charges_of_unlike_sites_e": {"Ir1": -0.54, "Ir2": -0.67}, "mean_basin_volumes_Å3": {"Ir": 16.7, "Zn": 10.0, "Si": 8.4, "B": 6.0}}, "ground_state": {"method": "r²SCAN", "program": "our DFT code", "energy_above_hull_meV_per_atom": 18, "magnetic_order": "none"}, "run_times": {"this_property": ["Our DFT code, r²SCAN single point with Bader charges (20 atoms, 352 k-points): 16 s on 16 vCPUs (AMD EPYC)."]}}